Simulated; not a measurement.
{"formula": "BaGd2CuO5", "space_group": "Pnma", "property": "the electronic and static permittivities, Born charges and optical vibrations at Γ", "method": {"name": "the dielectric response, starting from the crystal as relaxed in PBE0", "program": "our DFT code", "as_run": ["Our DFT code calculated the response to a field and the vibrations at Γ by perturbation theory in PBE0, for the relaxed crystal, in its magnetic order. The force constants come from a coarser k-mesh than usual, on which soft polar vibrations come out too soft."], "in_general": "Perturbation theory gives the electronic permittivity and, except in most magnets, the Born charges. Where it can't take the ground state's functional, another stands in. Harmonic vibrations give the ions' part. Against measurements, r²SCAN's electronic permittivity was typically 5% off (HSE06's 2%), at worst 31% high or 66% low, and the top frequency 3%. Across 120 crystals, r²SCAN's static permittivity was typically 4% off below 20, and 21% above. Our DFT code gives the electrons' response and force constants. A repeat uses VASP. Our own scripts take slopes where runs give only forces or Berry phases, impose symmetry and sum rules, find the modes, and apply Gonze and Lee's formulas."}, "notes": ["Our DFT code calculated the response to a field and the vibrations at Γ by perturbation theory in PBE0, for the relaxed crystal, in its magnetic order. The force constants come from a coarser k-mesh than usual, on which soft polar vibrations come out too soft."], "caution": "Some of these results are doubtful; see the notes after them.", "structure": {"cell": {"a": 12.284, "b": 5.714, "c": 7.254}, "sites": [["Ba", "4c", 0.0945, 0.25, 0.0676], ["Gd", "4c", 0.212, 0.25, 0.6132], ["Gd", "4c", 0.4261, 0.25, 0.8944], ["Cu", "4c", 0.3399, 0.25, 0.2838], ["O", "4c", 0.4018, 0.25, 0.5774], ["O", "8d", 0.0682, 0.5094, 0.6651], ["O", "8d", 0.2282, 0.0067, 0.3514]], "relaxed_in": "PBE0", "starting_structure": "a calculated one from the Materials Project"}, "values": {"electronic_permittivity": null, "static_permittivity": null, "refractive_index": null, "birefringence": null, "lowest_optical_vibration_at_Γ_in_cm⁻¹": null, "highest_vibration_at_Γ_without_the_longitudinal_shift_in_cm⁻¹": null, "highest_vibration_at_Γ_with_the_longitudinal_shift_in_cm⁻¹": null}, "notes_on_the_results": {"notes": ["This tool's values are printed only as calculated, and are too unsure to count as results. The response to a field didn't converge with the k-points of our usual mesh, and a run on a finer one gave no result.", "Electronic permittivity ε∞, with the ions held: 4.39 along a, 4.31 along b and 4.15 along c, with a mean of 4.29. Well below the gap and above the vibrations, the mean gives a refractive index of 2.070, and the birefringence is 0.059.", "Born charges in e, as means over directions, with their range over an element's sites: Ba +2.79, Gd +3.77 to +4.03, Cu +1.81, O −2.63 to −2.42.", "Static permittivity, with the ions free and the cell held: 18.2 along a, 20.7 along b and 21.9 along c, with a mean of 20.3. Of the 16.0 that the ions add to the mean, 2.12 comes from the vibration at 258 cm⁻¹ (kinetic energy 53% O, 32% Gd and 13% Cu), 2.05 from that at 82 cm⁻¹ (76% Ba and 13% Gd) and 1.71 from that at 197 cm⁻¹ (50% O, 25% Gd and 25% Cu). The lowest vibration that adds 0.1 or more is at 81 cm⁻¹ (61% Ba and 24% O), and adds 1.67. The polar vibrations' mean frequency, weighted by what each adds and taken over inverse squares, is 135 cm⁻¹.", "Optical vibrations at Γ, without the longitudinal shift, run from 57 to 606 cm⁻¹, and number 105. The lowest one's kinetic energy is 71% Ba and 23% Gd, and the highest one's 100% O. With the field that a long polar wave brings, the highest frequency in any direction is 611 cm⁻¹."], "on_the_method": {"caveats": ["This tool's values are printed only as calculated, and are too unsure to count as results."]}}, "run_times": {"this_calculation": ["Our DFT code, PBE0 DFPT Γ-point phonons with their ground state (36 atoms, 8 k-points, spin-polarised): 2.7 h on 32 vCPUs (AMD EPYC).", "Our DFT code, PBE0 single point (36 atoms, 12 k-points, spin-polarised): 5.9 min on 16 vCPUs (Intel Xeon).", "Our DFT code, PBE0 DFPT permittivity and Born charges with their ground state (36 atoms, 12 k-points, spin-polarised): 35 min on 32 vCPUs (Intel Xeon).", "Our DFT code, PBE0 DFPT permittivity and Born charges with their ground state, unfinished (36 atoms, 40 k-points, spin-polarised): 10 h on 32 vCPUs (Intel Xeon).", "Together these used 427 vCPU-hours."]}}